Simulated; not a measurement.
{"formula": "CaMgSn", "space_group": "P4/nmm", "property": "effective masses", "method": {"name": "r²SCAN without spin–orbit coupling or phonons, as the bare bands' conductivity masses, averaged over each edge's carriers at 300 K", "program": "The DFT code and BoltzTraP2 26.3.1", "known_error": "Our tests don't cover masses that fail their checks, or that are from a gap under 0.1 eV."}, "notes": ["Carrier masses, by BoltzTraP2 on the DFT code's bands in r²SCAN without spin–orbit coupling, whose gap is 0.09 eV. They are averaged over the carriers in all of a band edge's valleys at 300 K, with one relaxation time. Below, k is in the reciprocal axes of the conventional cell. The figures in these notes are only a guide, and aren't given as values."], "caution": "Some of these results are doubtful; see the notes after them.", "values": {"electron_mass_mₑ": null, "hole_mass_mₑ": null}, "structure": {"origin_choice": 2, "cell": {"a": 4.624, "c": 7.708}, "sites": [["Ca", "2c", 0.25, 0.25, 0.3399], ["Mg", "2a", 0.75, 0.25, 0], ["Sn", "2c", 0.25, 0.25, 0.761]], "relaxed_in": "r²SCAN", "starting_structure": "a calculated one from the Alexandria database"}, "ground_state": {"method": "r²SCAN", "program": "dft", "energy_above_hull_meV_per_atom": 24, "magnetic_order": "none"}, "notes_on_the_results": {"notes": ["Electrons, whose edge lies at a point near k = (0.43, 0.43, 0.03): 0.43 mₑ in the ab plane and 0.60 along c, with a harmonic mean of 0.47. Their density-of-states mass, with all bands and valleys, is 1.21 mₑ. At the edge's own wavevector, the next band lies 0.15 eV higher. Among the states within 0.1 eV of the edge, that vertical distance falls to zero.", "Holes, whose edge lies at Γ: 0.20 mₑ in the ab plane and 4.52 along c, with a harmonic mean of 0.30. Their density-of-states mass, with all bands and valleys, is 1.33 mₑ. Two bands meet at the edge, to within 5 meV.", "With a gap under 0.1 eV the masses are unsure, since a slight error in the levels could close it, or change a light mass greatly.", "The remaining notes are on the crystal's structure and ground state.", "The crystal lies 24 meV per atom above another structure of this formula, a measured one (COD 1539684) in space group Pnma.", "In r²SCAN, a gap as narrow as this crystal's is often half the real one, or less.", "Spin–orbit coupling takes the ground state's density of states at the Fermi level from 0.00 to 0.03 per eV per atom."]}, "run_times": {"this_property": ["r²SCAN single point with band energies, 3 runs (6 atoms, 128 k-points): from 6 s (bands at 2 k-points) to 11 s (bands at 178 k-points) on 4 vCPUs (AMD EPYC), summing to 26 s.", "r²SCAN single point with band energies, 4 runs (6 atoms, 128 k-points): from 6 s (bands at 244 k-points) to 7 s (bands at 320 k-points) on 16 vCPUs (AMD EPYC), summing to 26 s.", "BoltzTraP2, band interpolation and Boltzmann transport (6 atoms, 6 bands, 680 irreducible k-points): 17 s on 4 vCPUs (AMD EPYC).", "Together these used 9.8 vCPU-minutes."]}}